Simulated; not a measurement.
{"formula": "W4MoO12", "space_group": "P1", "property": "effective masses", "method": {"name": "r²SCAN+U without spin–orbit coupling or phonons, as the bare bands' conductivity masses, averaged over each edge's carriers at 300 K", "program": "The DFT code and BoltzTraP2 26.3.1", "known_error": "We have no test on magnets, whose masses depend strongly on the functional and the U."}, "notes": ["A carrier's mass is the harmonic mean over directions.", "The distance to the next band is the least at one k-point, among the states within 0.1 eV of the edge.", "Spin–orbit coupling on its heavy atoms can change the masses markedly.", "The moments are held in their order, which a real crystal may have lost at 300 K. Another order, even of nearly the same energy, can halve or double a heavy mass.", "These masses can depend strongly on the U, and with the same U two codes differed by a quarter in one of our tests. Real carriers in such a crystal may hop as small polarons, which are left out.", "The remaining notes are on the crystal's structure and ground state.", "The gap in r²SCAN+U may be too narrow, but a U on Mo or W can also open a gap in a crystal that is really a metal.", "The magnetic orders were compared without spin–orbit coupling, which is strong on W, and can change which is lowest.", "r²SCAN+U can choose the wrong magnetic order, or give one to a crystal that really has none.", "With a U, an order of the d orbitals can distort a crystal far more than it really does."], "caution": "The crystal's structure or ground state is in some doubt; see the notes after the results.", "structure": {"cell": {"a": 6.496, "b": 6.518, "c": 10.593, "alpha": 87.97, "beta": 87.74, "gamma": 71.73}, "sites": [["W", "1a", 0, 0, 0], ["W", "1a", 0.003, 0.0244, 0.4814], ["W", "1a", 0.2497, 0.2457, 0.7493], ["W", "1a", 0.2733, 0.2625, 0.2377], ["W", "1a", 0.4897, 0.5136, 0.5048], ["W", "1a", 0.5047, 0.5158, 0.9813], ["W", "1a", 0.7503, 0.7451, 0.2486], ["W", "1a", 0.7715, 0.763, 0.7377], ["Mo", "1a", 0.5021, 0.0166, 0.4929], ["Mo", "1a", 0.9977, 0.5012, 0.9987], ["O", "1a", 0.0303, 0.5322, 0.1941], ["O", "1a", 0.0434, 0.1699, 0.3406], ["O", "1a", 0.1429, 0.188, 0.0856], ["O", "1a", 0.1521, 0.0443, 0.8507], ["O", "1a", 0.1786, 0.1524, 0.5862], ["O", "1a", 0.2094, 0.7031, 0.0229], ["O", "1a", 0.295, 0.8073, 0.4662], ["O", "1a", 0.3248, 0.3578, 0.9062], ["O", "1a", 0.3472, 0.4654, 0.6467], ["O", "1a", 0.3584, 0.3303, 0.4051], ["O", "1a", 0.4667, 0.353, 0.1444], ["O", "1a", 0.4748, 0.9817, 0.2966], ["O", "1a", 0.5284, 0.0421, 0.7114], ["O", "1a", 0.5489, 0.6569, 0.8383], ["O", "1a", 0.6384, 0.6997, 0.5832], ["O", "1a", 0.6538, 0.553, 0.3452], ["O", "1a", 0.6811, 0.648, 0.0839], ["O", "1a", 0.7038, 0.2123, 0.5239], ["O", "1a", 0.8015, 0.3004, 0.9675], ["O", "1a", 0.8179, 0.8703, 0.4077], ["O", "1a", 0.8491, 0.9563, 0.1485], ["O", "1a", 0.863, 0.814, 0.9059], ["O", "1a", 0.9613, 0.8576, 0.6449], ["O", "1a", 0.9775, 0.4699, 0.7792]], "relaxed_in": "r²SCAN+U (U = 3 eV on W and 2.7 eV on Mo)", "starting_structure": "a calculated one from the Alexandria database"}, "values": {"electron_mass_mₑ": 0.81, "electron_masses_by_direction_mₑ": {"at 3° from [1−10]": 0.49, "at 10° from [11−1]": 0.76, "at 10° from [111]": 2.8}, "electron_density_of_states_mass_mₑ": 1.1, "effective_density_of_conduction_states_at_300_K_per_cm3": 3e+19, "distance_to_the_next_conduction_band_of_its_spin_eV": 0.22, "hole_mass_mₑ": 2.8, "hole_masses_by_direction_mₑ": {"at 2° from [110]": 1.0, "at 26° from [1−10]": 11, "at 10° from [1−1−1]": 31}, "hole_density_of_states_mass_mₑ": 5.5, "effective_density_of_valence_states_at_300_K_per_cm3": 3.2e+20, "distance_to_the_next_valence_band_of_its_spin_eV": 0.04}, "ground_state": {"method": "r²SCAN+U", "program": "dft", "energy_above_hull_meV_per_atom": 127, "magnetic_order": "antiferromagnetic"}, "notes_on_the_results": {"notes": ["The magnetic cell is twice as large as the crystal's primitive cell. That folds the bands, so the next band can be the same one, brought from another wavevector.", "The remaining notes are on the crystal's structure and ground state.", "The crystal's relaxation began in space group I4/mmm with 17 atoms in the primitive cell, and didn't keep that symmetry.", "Against the structure on which the magnetic orders were first compared, the lowest one's relaxation shifts atoms by up to 0.17 Å.", "A U works against bonds between atoms of Mo or W, and favours moments in their place: in our tests with r²SCAN, it removed the pairs of MoO₂'s measured structure, and took the real La₂Mo₂O₇ from 9 to 67 meV per atom above the hull. Here such atoms have moments and lie near enough to bond, so those moments, the structure and any gap may be false, and the crystal may seem more stable than it is."]}, "run_times": {"this_property": ["r²SCAN+U single point with band energies, 9 runs (68 atoms, 48 k-points, spin-polarised): from 1.9 min (bands at 1 k-point) to 10 min (bands at 264 k-points) on 16 vCPUs (AMD EPYC), summing to 64 min.", "BoltzTraP2, band interpolation and Boltzmann transport (68 atoms, 14 bands, 562 irreducible k-points): 6 s on 4 vCPUs (AMD EPYC).", "Together these used 17 vCPU-hours."]}}